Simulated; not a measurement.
{"formula": "MgAu5Sb", "space_group": "P4/mmm", "property": "plasma frequency and Fermi velocity", "method": {"name": "r²SCAN", "program": "The DFT code and BoltzTraP2 26.3.1", "known_error": "In our tests on 28 metals, its plasma frequencies missed the measured ones by 13% in the median and were mostly too high, most of all in the magnets Fe and FeSn, at 1.7 and 2.6 times the measured."}, "notes": ["BoltzTraP2 interpolated the bands from 918 irreducible k-points. The sums over the Fermi surface are at 300 K, without spin–orbit coupling. The plasma frequency is Drude's, unscreened. All electrons are taken to have one mean free path λ, which isn't calculated. Correlations that make electrons heavier are left out."], "values": {"plasma_frequency_eV": 7.27, "rms_fermi_velocity_1e5_m_per_s": 10.5, "resistivity_times_mean_free_path_1e-16_ohm_m2": 10.2, "lowest_plasma_frequency_eV": 7.13, "highest_plasma_frequency_eV": 7.54, "resistivity_times_mean_free_path_along_best_axis_1e-16_ohm_m2": 9.66, "resistivity_times_mean_free_path_along_worst_axis_1e-16_ohm_m2": 10.5}, "structure": {"cell": {"a": 4.085, "c": 8.237}, "sites": [["Mg", "1a", 0, 0, 0], ["Au", "1c", 0.5, 0.5, 0], ["Au", "4i", 0, 0.5, 0.2498], ["Sb", "1d", 0.5, 0.5, 0.5]], "relaxed_in": "r²SCAN", "starting_structure": "a calculated one from the Alexandria database"}, "ground_state": {"method": "r²SCAN", "program": "dft", "energy_above_hull_meV_per_atom": 69, "magnetic_order": "none"}, "notes_on_the_results": {"notes": ["The plasma frequency is 7.13 eV in the ab plane and 7.54 along c, with a root mean square of 7.27. On their own k-mesh, these sums have 0.36 states per eV and atom at the Fermi level.", "The resistivity times λ is 10.5 × 10⁻¹⁶ Ω m² in the ab plane and 9.66 along c, with a harmonic mean of 10.2."]}, "run_times": {"this_property": ["r²SCAN single point with band energies, 2 runs (7 atoms, 300 k-points): 14 s (bands at 65 k-points) and 16 s (bands at 147 k-points) on 4 vCPUs (AMD EPYC).", "r²SCAN single point with band energies, 5 runs (7 atoms, 300 k-points): from 9 s (bands at 360 k-points) to 15 s (bands at 918 k-points) on 16 vCPUs (AMD EPYC), summing to 66 s.", "BoltzTraP2, band interpolation and Boltzmann transport, 4 runs (7 atoms, 5 bands): from 12 s (65 irreducible k-points) to 14 s (918 irreducible k-points) on 4 vCPUs (AMD EPYC), summing to 52 s.", "Together these used 23 vCPU-minutes."]}}